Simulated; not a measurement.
{"formula": "PtAl", "space_group": "P2_13", "property": "vacancy", "of": {"defect": "Pt vacancy", "charge": 0}, "method": {"name": "r²SCAN supercell, relaxed in a fixed cell", "program": "dft", "known_error": "In 25 pure metals the vacancy's energy was 0.3 eV from the measured one on average and up to 1.1 eV off; no alloy or metallic compound was checked, and of magnetic compounds only two oxides, whose O vacancies were 0.3 and 0.9 eV too high."}, "notes": ["It is in a supercell of 64 atoms that repeats every 9.8 Å.", "In the compound the chemical potential of Pt is at most its element's, and wherever it is lower, the vacancy costs less by as much.", "The values leave out spin–orbit coupling."], "caution": "The crystal's structure or ground state is in some doubt; see the notes after the results.", "structure": {"cell": {"a": 4.879}, "sites": [["Pt", "4a", 0.0951, 0.0951, 0.0951], ["Al", "4a", 0.4059, 0.4059, 0.4059]], "relaxed_in": "r²SCAN", "starting_structure": "a calculated one from the Materials Project"}, "values": {"formation_energy_with_its_atom_put_in_its_element_eV": 2.14, "the_same_with_no_atom_moved_eV": 2.4, "element_as": "fcc Pt (space group Fm-3m)", "change_of_net_moment_muB": 0.0}, "ground_state": {"method": "r²SCAN", "program": "dft", "energy_above_hull_meV_per_atom": 0, "magnetic_order": "none"}, "notes_on_the_results": {"notes": ["Relaxing moves the nearest atoms: 7 Al by between 0.10 Å inwards and 0.02 Å outwards; 6 Pt by 0.07 Å inwards on average.", "A learned potential (PET-OMat) gave DFT its first guess, and found no other low minimum by pushing the atoms around this vacancy.", "The remaining notes are on the crystal's structure and ground state.", "Learned potentials relaxed some other structures of this formula and put them higher, and DFT didn't calculate them, so one may still be lower.", "Spin–orbit coupling takes the ground state's density of states at the Fermi level from 0.14 to 0.17 per eV per atom."]}, "run_times": {"this_property": ["The learned potential PET-OMat, relaxations of a supercell with a vacancy (63 atoms, 1 defect position): 27 s on 16 vCPUs (AMD EPYC).", "r²SCAN relaxation in a fixed cell, 2 runs (3×3×3 k-mesh): 74 s (63 atoms, 3 steps) and 3.4 min (64 atoms, 4 steps) on 16 vCPUs (AMD EPYC).", "r²SCAN single point, 4 runs (63 atoms): from 50 s (3×3×3 k-mesh) to 3.0 min (3×3×3 k-mesh, spin-polarised) on 16 vCPUs, summing to 7.8 min.", "r²SCAN single point, 2 runs (8 atoms): 6 s (6×6×6 k-mesh) and 24 s (2,000 k-points) on 4 vCPUs (Intel Xeon).", "Together these used 3.5 vCPU-hours.", "Its runs, timed or not, include those on the perfect crystal, but not any shared ones behind its element's energy."]}}